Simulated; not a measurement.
{"title": "Si₂H₆(g) → Si₂H₅* + H*, at an adatom and the nearest rest atom (bare Ge and bare Ge) on Ge(111)-2×2 with adatoms", "sort": "dissociative adsorption", "process": "epitaxy on Ge from the vapour, or its doping, pretreatment or contamination", "equation": "Si₂H₆(g) → Si₂H₅* + H*", "surface": "Ge(111)-2×2 with adatoms: one adatom over a second-layer atom (the T4 site) and one rest atom in each 2×2 unit, as a model of the clean face's larger reconstruction. It is clean. The site is an adatom and the nearest rest atom (Ge and Ge), which are bare. In the equation, * marks a group on the surface.", "molecules": ["disilane"], "series": [{"series": "dissociative adsorption, as the crystal changes (reaction: Si₂H₆(g) → Si₂H₅* + H*; face: (111)-2×2 with adatoms; cover of the other sites: none; site: an adatom and the nearest rest atom)", "what_changes": "the crystal", "here": "Ge, at an adatom and the nearest rest atom (bare Ge and bare Ge)"}, {"series": "dissociative adsorption, as the face changes (reaction: Si₂H₆(g) → Si₂H₅* + H*; crystal: Ge; cover of the other sites: none)", "what_changes": "the face", "here": "(111)-2×2 with adatoms, at an adatom and the nearest rest atom (bare Ge and bare Ge)"}, {"series": "dissociative adsorption, as the reaction changes (crystal: Ge; face: (111)-2×2 with adatoms; cover of the other sites: none; at an adatom and the nearest rest atom (bare Ge and bare Ge))", "what_changes": "the reaction", "here": "Si₂H₆(g) → Si₂H₅* + H*"}], "method": {"slab": "The slab has 8 atomic layers, and was built at the bulk's r²SCAN+rVV10 lattice constants. Its lowest two layers are held, as is the underside's ending of H. The top's reconstruction and cover were chosen, and weren't tested against others. For this record DFT relaxed all but the 36 held atoms of the slab's 111 (Ge₉₉H₁₂), in a periodic cell of 13.86 by 13.86 Å at 60° (1.66 nm²) that is 30 Å high.", "dft": "Plane-wave PAW DFT in our DFT code, with a cutoff of 510 eV (around which the plane waves fade out), a 2×2 mesh of k-points shifted from Γ by 0.5 and 0.5 of a step, Gaussian smearing of 0.02 eV and a dipole correction. Each gas is one molecule in a box, at the same cutoff. Structures were converged on r²SCAN+rVV10's own forces, to 0.03 eV/Å unless a doubt says otherwise, by our optimiser, in which a learned potential only chooses the next point. Each energy is then a single point with a search for lower electronic states, magnetic ones included. The values in HSE06-D3(BJ), rev-vdW-DF2 and RPBE are such single points on r²SCAN+rVV10's structures, and not those methods' own minima or saddles. RPBE has no dispersion term, so can put a state that dispersion binds, as it does a large adsorbed molecule, far too high.", "search": "Paths were searched with the potential PET-MAD (PET-MAD-S 1.6, learned from r²SCAN without spin), with D3(BJ) added. From 4 choices of reacting atoms it relaxed 112 poses with the bonds half made, tried to climb from 18 of them to saddles, and drove the bonds from 10 other starts, and found 16 paths, repeats included. The choices were of these sorts: Si₂H₅ goes to the Ge adatom and H to the Ge rest atom; Si₂H₅ goes to the Ge rest atom and H to the Ge adatom. 7 of the lowest paths were then tried in DFT. The record gives one that runs downhill from the gas if there is one, and otherwise the lowest, preferring those without side reactions. Each saddle has a negative curvature in DFT, and was followed down on both sides. A lower path, or another reaction altogether, may exist. Any barrier between the gas and the path's start wasn't searched for in DFT.", "zero_point_terms": "They are harmonic, from the vibrations of 17 atoms at and around the reacting bonds, with all the others held. Each is for r²SCAN+rVV10's own states, and needn't suit a method whose value is between others.", "warnings": "The optimiser's points go through the program's interface for dynamics, which can warn of a trajectory's energy whenever the search jumps to an unrelated structure. A real change of electronic state at a given structure shows against its single point, and is then listed as a doubt."}, "known_errors": ["This sort of step missed our check against measurements. Against 3 measured activation energies of hydrides' and HCl's sticking on Si(001) and Ge(001), with zero-point terms added and the lowest of our mechanisms for each, r²SCAN+rVV10 was off by 0.33 eV on average (98% of their mean size), and too low in each. On the same structures the error was 0.26 eV (77%) in HSE06-D3(BJ), 0.21 eV (62%) in rev-vdW-DF2, 0.19 eV (57%) in RPBE. An apparent activation energy of sticking is only a rough measure of the saddle's energy from the gas.", "In 94 random steps of this kind, a second search with two to four times the tries found a path more than 0.1 eV lower, or one with no barrier, in 6, where barriers averaged 1.0 eV. Six slower ones hadn't ended, and neither search can find a mechanism that wasn't among its routes.", "On our structures, mostly of non-metals, VASP's single points repeated 133 of r²SCAN+rVV10's barriers to 0.008 eV on average (1% of their mean size), and 159 reaction energies to 0.012 eV (1%). A finer k-mesh moved such values by under 0.01 eV on average (under 1%), and by 0.17 eV at most.", "Energies are electronic ones, extrapolated to no smearing, with no zero-point, thermal or entropy terms and no spin–orbit coupling. They hold for this slab and coverage, and the slab's size wasn't varied for this case."], "doubts": ["Some of these results are doubtful; see the notes after them."], "reacting_bonds": {"site_and_mechanism": "Si₂H₅ goes to the Ge rest atom and H to the Ge adatom", "bonds_to_form": ["Si113–Ge3", "H114–Ge110"], "bonds_to_break": ["Si113–H114"]}, "outcome": "One saddle was found on the path.", "values": [{"quantity": "barrier", "definition": "The energy of the saddle less that of the adsorbed complex. The path itself starts 0.04 eV above the latter, and no barrier between those two was calculated.", "eV": {"r²SCAN+rVV10": 0.67, "HSE06-D3(BJ)": 0.66, "rev-vdW-DF2": 0.79, "RPBE": 0.94}, "agreement": "The slab's 3 methods with dispersion span 0.13 eV, or 19% of r²SCAN+rVV10's value.", "zero_point_term_to_add_eV": {"r²SCAN+rVV10": -0.05}}, {"quantity": "saddle's energy from the gas", "definition": "The energy of the saddle less that of the reactants apart. It's negative where the saddle lies below the gas's level.", "eV": {"r²SCAN+rVV10": 0.31, "HSE06-D3(BJ)": 0.11, "rev-vdW-DF2": 0.43, "RPBE": 1.15}, "agreement": "The slab's 3 methods with dispersion agree on the sign, and span 0.32 eV, or 103% of r²SCAN+rVV10's value. RPBE, without dispersion, has the same sign as r²SCAN+rVV10.", "zero_point_term_to_add_eV": {"r²SCAN+rVV10": -0.04}}, {"quantity": "reverse barrier", "definition": "The energy of the saddle less that of the path's end.", "eV": {"r²SCAN+rVV10": 1.39, "HSE06-D3(BJ)": 1.47, "rev-vdW-DF2": 1.17, "RPBE": 1.35}, "agreement": "The slab's 3 methods with dispersion span 0.30 eV, or 22% of r²SCAN+rVV10's value.", "zero_point_term_to_add_eV": {"r²SCAN+rVV10": -0.05}}, {"quantity": "largest rise", "definition": "Each method's own largest rise from one state to a later one, between the reactants and the products, among the states that it calculated. In r²SCAN+rVV10 it's from the adsorbed complex to the saddle.", "eV": {"r²SCAN+rVV10": 0.67, "HSE06-D3(BJ)": 0.66, "rev-vdW-DF2": 0.79, "RPBE": 1.15}, "agreement": "The slab's 3 methods with dispersion span 0.13 eV, or 19% of r²SCAN+rVV10's value.", "zero_point_term_to_add_eV": {"r²SCAN+rVV10": -0.05}}, {"quantity": "adsorption energy", "definition": "The energy of the adsorbed complex less that of the reactants apart. It's negative where the gas binds, before it reacts. Only places near the reacting sites were searched.", "eV": {"r²SCAN+rVV10": -0.36, "HSE06-D3(BJ)": -0.54, "rev-vdW-DF2": -0.36, "RPBE": 0.2}, "agreement": "The slab's 3 methods with dispersion agree on the sign, and span 0.18 eV, or 50% of r²SCAN+rVV10's value. RPBE, without dispersion, has the opposite sign to r²SCAN+rVV10.", "zero_point_term_to_add_eV": {"r²SCAN+rVV10": 0.01}}, {"quantity": "reaction energy", "definition": "The energy of the path's end less that of the reactants apart. It's negative where the step releases energy. The product is the minimum in which this path ends, and may not be the lowest.", "eV": {"r²SCAN+rVV10": -1.08, "HSE06-D3(BJ)": -1.36, "rev-vdW-DF2": -0.74, "RPBE": -0.2}, "agreement": "The slab's 3 methods with dispersion agree on the sign, and span 0.62 eV, or 57% of r²SCAN+rVV10's value. RPBE, without dispersion, has the same sign as r²SCAN+rVV10.", "zero_point_term_to_add_eV": {"r²SCAN+rVV10": 0.01}}], "rate_constants": {"about": "log₁₀ of rates in s⁻¹ over one saddle at one site, by harmonic transition-state theory. Each takes its method's energies, and r²SCAN+rVV10's quantum vibrations of the atoms that the zero-point terms cover, with those under 50 cm⁻¹ raised to that. The spread is that of the methods with dispersion. It isn't the whole error, since tunnelling, other paths, anharmonic motion and the other atoms' entropy are left out. None is given where a barrier is too low for the theory, or from a molecule that the method binds by under 3kT. They haven't been checked against measurements, and aren't rates of growth or etching.", "tables": [{"of": "From the gas over the saddle. It's for a free site and an ideal gas at 1 Torr, and holds while adsorbed molecules mostly desorb again. None is given where they would mostly fill the site.", "rates": [{"celsius": 300, "log10_per_second": {"r²SCAN+rVV10": -1.6, "HSE06-D3(BJ)": 0.1, "rev-vdW-DF2": -2.7, "RPBE": -9.0}, "spread_in_decades": 2.8}, {"celsius": 400, "log10_per_second": {"r²SCAN+rVV10": -1.2, "HSE06-D3(BJ)": 0.3, "rev-vdW-DF2": -2.1, "RPBE": -7.5}, "spread_in_decades": 2.4}, {"celsius": 500, "log10_per_second": {"r²SCAN+rVV10": -0.8, "HSE06-D3(BJ)": 0.4, "rev-vdW-DF2": -1.6, "RPBE": -6.3}, "spread_in_decades": 2.0}]}, {"of": "From the adsorbed complex over the saddle. The molecule can desorb instead, so this doesn't rank gases by how readily they react.", "rates": [{"celsius": 300, "log10_per_second": {"r²SCAN+rVV10": 5.2, "HSE06-D3(BJ)": 5.2, "rev-vdW-DF2": 4.1, "RPBE": null}, "spread_in_decades": 1.1}, {"celsius": 400, "log10_per_second": {"r²SCAN+rVV10": 5.9, "HSE06-D3(BJ)": 6.0, "rev-vdW-DF2": 5.0, "RPBE": null}, "spread_in_decades": 1.0}, {"celsius": 500, "log10_per_second": {"r²SCAN+rVV10": 6.5, "HSE06-D3(BJ)": 6.6, "rev-vdW-DF2": 5.7, "RPBE": null}, "spread_in_decades": 0.9}]}, {"of": "Backwards from the path's end over the saddle.", "rates": [{"celsius": 300, "log10_per_second": {"r²SCAN+rVV10": 0.6, "HSE06-D3(BJ)": -0.1, "rev-vdW-DF2": 2.5, "RPBE": 1.0}, "spread_in_decades": 2.6}, {"celsius": 400, "log10_per_second": {"r²SCAN+rVV10": 2.4, "HSE06-D3(BJ)": 1.7, "rev-vdW-DF2": 4.0, "RPBE": 2.7}, "spread_in_decades": 2.3}, {"celsius": 500, "log10_per_second": {"r²SCAN+rVV10": 3.7, "HSE06-D3(BJ)": 3.1, "rev-vdW-DF2": 5.1, "RPBE": 3.9}, "spread_in_decades": 2.0}]}]}, "notes": ["The first path began above the adsorbed complex, and had its top at +0.39 eV from the reactants apart in r²SCAN+rVV10. So the potential also drove the step's bonds from that complex, and DFT tried the lowest of those paths. This record gives the second path. The first's last energy is -1.06 eV.", "HSE06-D3(BJ)'s values are less sure, since the program warned of the saddle (dispersion reference change)."], "states": {"about": "All of these are r²SCAN+rVV10's, unless a key names another method. An atom's number is its place in the cell, and a bonded neighbour is any atom within about 1.3 times the sum of the covalent radii, which at a saddle can be a mere contact. Energies count from the surface before the step, with any arriving gas far away. An imaginary wavenumber is from DFT's curvature along a direction that the optimiser's model gave, so its size is a lower limit. Stiff vibrations are the harmonic ones above 1300 cm⁻¹, of the atoms around the reacting bonds alone. Bader's charges are left out where their basins were doubtful, and on a slab with covalent bonds between like atoms, where their signs can mislead. Löwdin's are on another scale, and are too positive by the electrons that their orbitals miss, as their mean shows. A slab's gap and edges are those of the whole thin slab at its k-points, surface states and underside included, so they aren't the material's own. Those points omit Γ, so they can overstate even the slab's gap, and serve only to compare states. Where a molecule has no bound empty level, its LUMO is a state of its box. The dipole is the whole cell's, and is positive where its positive end is on top.", "in_order": [{"state": "the surface before the step", "is": "a minimum", "bonded_neighbours_Å": {"Ge3": "Ge14 2.48, Ge17 2.48, Ge15 2.48", "Ge110": "Ge16 2.59, Ge2 2.62, Ge4 2.63, Ge6 2.63"}, "loewdin_charges_e": {"Ge3": -0.09, "Ge110": 0.11, "mean of all atoms": 0.03}, "gap_eV": {"r²SCAN+rVV10": 0.6, "HSE06-D3(BJ)": 0.87}, "band_edges_from_the_vacuum_eV": {"r²SCAN+rVV10": {"highest_filled": -4.81, "lowest_empty": -4.21}, "HSE06-D3(BJ)": {"highest_filled": -4.88, "lowest_empty": -4.01}}, "dipole_e_Å": -0.26}, {"state": "the arriving gas", "is": "a molecule of Si₂H₆", "lengths_Å": {"Si113–H114": 1.48}, "stiff_vibrations_per_cm": [2209, 2214, 2215, 2216, 2224, 2225], "bonded_neighbours_Å": {"Si113": "H116 1.48, H115 1.48, H114 1.48, Si112 2.34", "H114": "Si113 1.48"}, "loewdin_charges_e": {"Si113": 0.4, "H114": -0.07, "mean of all atoms": 0.05}, "homo_lumo_gap_eV": {"r²SCAN+rVV10": 7.19, "HSE06-D3(BJ)": 7.45}}, {"state": "the adsorbed complex", "is": "a minimum off the path, the lowest that was found with the gas whole, which may lie at another site", "energy_eV": -0.36, "lengths_Å": {"Si113–H114": 1.49, "H114–Ge10": 2.91, "Si113–Ge2": 3.93}, "stiff_vibrations_per_cm": [2188, 2200, 2207, 2208, 2215, 2220], "bonded_neighbours_Å": {"Ge2": "Ge16 2.49, Ge14 2.50, Ge24 2.50, Ge110 2.63", "Ge10": "Ge19 2.49, Ge24 2.50, Ge22 2.50, Ge111 2.63", "Si113": "H115 1.49, H116 1.49, H114 1.49, Si112 2.34", "H114": "Si113 1.49"}, "loewdin_charges_e": {"Ge2": 0.01, "Ge10": 0.02, "Si113": 0.37, "H114": -0.1, "mean of all atoms": 0.03}, "gap_eV": {"r²SCAN+rVV10": 0.59, "HSE06-D3(BJ)": 0.86}, "dipole_e_Å": -0.24}, {"state": "the path's start", "is": "a minimum", "energy_eV": -0.32, "lengths_Å": {"Si113–Ge3": 3.56, "H114–Ge110": 5.2, "Si113–H114": 1.49}}, {"state": "the saddle", "is": "a saddle", "energy_eV": 0.31, "lengths_Å": {"Si113–Ge3": 2.59, "H114–Ge110": 1.9, "Si113–H114": 1.74}, "angles_deg": {"H114–Si113–Ge3": 144, "Si113–H114–Ge110": 112}, "imaginary_wavenumber_per_cm": 109, "stiff_vibrations_per_cm": [1931, 2198, 2203, 2216, 2220], "bonded_neighbours_Å": {"Ge3": "Ge15 2.45, Ge14 2.46, Ge17 2.46, Si113 2.59", "Ge110": "H114 1.90, Ge2 2.65, Ge6 2.65, Ge16 2.80, Ge4 2.82", "Si113": "H115 1.49, H116 1.51, H114 1.74, Si112 2.33, Ge3 2.59", "H114": "Si113 1.74, Ge110 1.90"}, "loewdin_charges_e": {"Ge3": -0.06, "Ge110": 0.19, "Si113": 0.37, "H114": -0.1, "mean of all atoms": 0.03}, "gap_eV": {"r²SCAN+rVV10": 0.55, "HSE06-D3(BJ)": 0.82}, "dipole_e_Å": -0.1}, {"state": "the path's end", "is": "a minimum", "energy_eV": -1.08, "lengths_Å": {"Si113–Ge3": 2.39, "H114–Ge110": 1.56, "Si113–H114": 4.55}, "stiff_vibrations_per_cm": [1952, 2168, 2181, 2198, 2207, 2211], "bonded_neighbours_Å": {"Ge3": "Si113 2.39, Ge14 2.43, Ge15 2.43, Ge17 2.43", "Ge110": "H114 1.56, Ge6 2.58, Ge2 2.58, Ge4 2.59, Ge16 2.90", "Si113": "H115 1.49, H116 1.49, Si112 2.34, Ge3 2.39", "H114": "Ge110 1.56"}, "loewdin_charges_e": {"Ge3": -0.02, "Ge110": 0.15, "Si113": 0.27, "H114": -0.03, "mean of all atoms": 0.03}, "gap_eV": {"r²SCAN+rVV10": 0.52, "HSE06-D3(BJ)": 0.79}, "dipole_e_Å": -0.15}]}, "structures": {"about": "Positions in Å of the reacting groups and the atoms that hold them, with the vacuum along +z. The slab is periodic in its plane, so two bonded atoms may be printed a cell apart. The minima and saddles are r²SCAN+rVV10's.", "the path's start": "Ge2 9.29 0.10 18.03; Ge3 5.76 2.00 18.71; Ge4 12.60 2.01 18.02; Ge6 9.29 3.92 18.03; Ge14 6.85 0.14 17.49; Ge15 3.62 2.01 17.49; Ge16 10.39 2.01 16.86; Ge17 6.85 3.87 17.50; Ge110 10.39 2.01 19.46; Si112 6.41 0.43 21.83; Si113 6.72 2.75 22.06; H114 7.21 3.05 23.43; H115 5.45 3.48 21.85; H116 7.73 3.26 21.10; H117 6.76 -0.26 23.10; H118 7.28 -0.14 20.76; H119 5.00 0.11 21.50", "the saddle": "Ge2 9.31 0.13 18.05; Ge3 5.76 2.00 18.43; Ge4 12.56 2.00 18.24; Ge6 9.31 3.89 18.03; Ge14 6.88 0.06 17.42; Ge15 3.48 2.01 17.50; Ge16 10.46 2.00 16.91; Ge17 6.88 3.94 17.42; Ge110 10.15 2.02 19.70; Si112 6.66 0.04 21.63; Si113 7.25 2.02 20.55; H114 8.90 2.00 21.12; H115 6.88 3.33 21.14; H116 8.02 2.06 19.25; H117 7.27 0.00 22.98; H118 7.20 -1.09 20.83; H119 5.19 -0.10 21.73", "the path's end": "Ge2 9.39 0.20 18.11; Ge3 5.77 2.00 18.24; Ge4 12.46 2.00 18.11; Ge6 9.38 3.80 18.11; Ge14 6.96 0.02 17.48; Ge15 3.47 2.01 17.45; Ge16 10.39 2.00 16.77; Ge17 6.96 3.98 17.45; Ge110 10.38 2.01 19.67; Si112 6.33 0.15 21.70; Si113 5.83 2.17 20.62; H114 10.34 2.00 21.22; H115 4.53 2.70 21.10; H116 6.88 3.17 20.96; H117 6.80 0.42 23.09; H118 7.39 -0.59 20.97; H119 5.12 -0.70 21.77"}, "notes_on_the_results": {"doubts": ["Another proposed path, which might be lower, came to nothing in DFT. It reacted in another way first."]}, "run_times": ["relaxations with the learned potential PET-MAD and D3(BJ) (111 atoms): 57 s on 8 vCPUs (AMD EPYC).", "search for the step's paths with the learned potential PET-MAD and D3(BJ) (119 atoms): 2,775 s on 16 vCPUs (AMD EPYC).", "r²SCAN+rVV10 relaxation in our DFT code, with the learned potential PET-MAD choosing the steps, 4 runs (111 to 119 atoms): 97 to 601 s each on 16 vCPUs (AMD EPYC, AMD EPYC 9755, Intel Xeon 6975P-C).", "r²SCAN+rVV10 single point in our DFT code, with a search for lower electronic states, 10 runs (111 to 119 atoms): 331 to 820 s each on 16 vCPUs (AMD EPYC, Intel Xeon).", "r²SCAN+rVV10 relaxation of a molecule in our DFT code, with the learned potential PET-MAD choosing the steps (8 atoms): 16 s on 8 vCPUs (AMD EPYC).", "r²SCAN+rVV10 single point of a molecule in our DFT code, with a search for lower electronic states (8 atoms): 25 s on 8 vCPUs (AMD EPYC).", "r²SCAN+rVV10 search for saddles and their ends in our DFT code, with the learned potential PET-MAD choosing the steps, 2 runs (119 atoms): 3,115 to 8,450 s each on 16 vCPUs (AMD EPYC, AMD EPYC 9755).", "rev-vdW-DF2 single point of a molecule in our DFT code, with a search for lower electronic states (8 atoms): 11 s on 8 vCPUs (AMD EPYC).", "RPBE single point of a molecule in our DFT code, with a search for lower electronic states (8 atoms): 6 s on 8 vCPUs (AMD EPYC).", "HSE06-D3(BJ) single point of a molecule in our DFT code, with a search for lower electronic states (8 atoms): 13 s on 8 vCPUs (AMD EPYC).", "rev-vdW-DF2 single point in our DFT code, with a search for lower electronic states (111 atoms): 1,041 s on 16 vCPUs (Intel Xeon).", "RPBE single point in our DFT code, with a search for lower electronic states (111 atoms): 260 s on 16 vCPUs (AMD EPYC).", "HSE06-D3(BJ) single point in our DFT code, with a search for lower electronic states (111 atoms): 1,882 s on 32 vCPUs (Intel Xeon).", "rev-vdW-DF2 single points on 3 structures in our DFT code, with a search for lower electronic states, 2 runs (119 atoms): 893 to 2,170 s each on 16 vCPUs (AMD EPYC, Intel Xeon).", "RPBE single points on 3 structures in our DFT code, with a search for lower electronic states, 2 runs (119 atoms): 1,158 to 1,264 s each on 16 vCPUs (Intel Xeon).", "HSE06-D3(BJ) single points on 3 structures in our DFT code, with a search for lower electronic states (119 atoms): 13,804 s on 32 vCPUs (Intel Xeon).", "r²SCAN+rVV10 force constants by finite differences in our DFT code, 8 runs (111 to 119 atoms): 1,346 to 6,916 s each on 16 vCPUs (AMD EPYC, Intel Xeon).", "r²SCAN+rVV10 force constants by finite differences in our DFT code (8 atoms): 80 s on 8 vCPUs (AMD EPYC).", "search for paths from the adsorbed complex with the learned potential PET-MAD and D3(BJ) (119 atoms): 1,871 s on 8 vCPUs (AMD EPYC).", "r²SCAN+rVV10 search for a saddle in our DFT code, with the learned potential PET-MAD choosing the steps, 2 runs (119 atoms): 316 to 1,094 s each on 16 vCPUs (AMD EPYC, AMD EPYC 9755).", "HSE06-D3(BJ) single points on 3 structures in our DFT code, with a search for lower electronic states (119 atoms): 115 s on one H100."]}